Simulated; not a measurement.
{"formula": "MnSe", "space_group": "P6_3mc", "property": "Bader charges", "method": {"name": "r²SCAN, with Bader's analysis of the density", "program": "our DFT code", "known_error": "In our tests on over 100 crystals, our DFT code's and VASP's mean charges of an element differed by 0.01 e in the median, and by about 0.3 e at most, in perchlorates, where our DFT code's match a calculation with all the electrons."}, "notes": ["A Bader charge is not an oxidation state: in a salt it's usually smaller, and in an alloy it also counts how the atoms share the space.", "Our own script averages the atoms' charges, and gives any maximum of the density on a bond between two like atoms of a non-metal or metalloid to those atoms.", "The remaining notes are on the crystal's structure and ground state.", "r²SCAN can choose the wrong magnetic order, or give one to a crystal that really has none."], "caution": "The crystal's structure or ground state is in some doubt; see the notes after the results.", "structure": {"cell": {"a": 4.132, "c": 6.769}, "sites": [["Mn", "2b", "1/3", "2/3", 0], ["Se", "2b", "1/3", "2/3", 0.3745]], "relaxed_in": "r²SCAN", "starting_structure": "a measured one from the Crystallography Open Database"}, "values": {"mean_charges_e": {"Mn": 1.14, "Se": -1.14}, "mean_basin_volumes_Å3": {"Mn": 15.3, "Se": 34.8}}, "ground_state": {"method": "r²SCAN", "program": "our DFT code", "energy_above_hull_meV_per_atom": 0, "magnetic_order": "antiferromagnetic"}, "notes_on_the_results": {"notes": ["The remaining notes are on the crystal's structure and ground state.", "In its magnetic order, a distortion strains the crystal by up to 0.5%, which is averaged out in the structure that is given.", "Without a U, the gap in r²SCAN of a compound with moments on an open d shell can be several times too narrow."]}, "run_times": {"this_property": ["Our DFT code, r²SCAN single point with Bader charges (8 atoms, 180 k-points, spin-polarised): 56 s on 4 vCPUs (Intel Xeon)."]}}